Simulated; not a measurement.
{"material": "amorphous Si₆₅La₃₀Al₅ oxynitride with 19% N", "nominal_atomic_percent": {"Al": 1.88, "La": 11.25, "N": 11.88, "O": 50.62, "Si": 24.38}, "how_its_cells_were_made": "The learned potential PET-MAD-S 1.6 cooled 6 melts of about 100 atoms (starting temperature 3700 to 4100 K) at 82 to 90 K/ps, with its pressure corrected to DFT's, to 45% of their starting temperature, and then to 300 K in a few ps. VASP, in r²SCAN+rVV10 without spin, then relaxed each glass's atoms and volume at 0 K. Springs kept the hot anions from pairing. So fast a quench leaves more disorder than a real glass has, and the composition may really crystallise or unmix.", "cell": "Number 3 of 6. One cell's values scatter about the glass's.", "atoms_in_the_cell": {"Al": 2, "La": 12, "N": 12, "O": 51, "Si": 24}, "structure": {"method": "A learned potential's quench, last relaxed in r²SCAN+rVV10 by our DFT code.", "cubic_cell_side_angstrom": 11.111, "positions_angstrom": {"Al": [[1.34, 4.57, 8.58], [8.87, 6.54, 10.35]], "La": [[3.54, 1.2, 8.49], [4.82, 1.82, 1.03], [0.06, 8.43, 2.09], [5.48, 6.52, 0.54], [1.48, 7.91, 9.78], [10.3, 4.6, 5.63], [0.35, 0.69, 11.05], [2.56, 1.74, 4.67], [2.8, 5.44, 3.14], [8.51, 3.79, 1.28], [7.71, 9.67, 1.0], [8.81, 9.85, 8.5]], "N": [[1.23, 4.72, 10.49], [9.36, 2.85, 10.22], [10.97, 3.57, 7.97], [10.17, 1.49, 6.21], [5.57, 2.84, 8.41], [8.61, 3.38, 4.57], [2.62, 9.92, 8.15], [10.47, 1.95, 1.98], [7.26, 1.56, 6.3], [0.49, 0.72, 8.61], [3.04, 3.85, 8.94], [4.56, 5.2, 7.02]], "O": [[2.03, 2.93, 2.39], [1.24, 5.89, 4.95], [8.27, 8.18, 6.72], [1.95, 8.7, 3.14], [3.48, 8.32, 10.52], [7.78, 5.76, 4.09], [7.2, 7.69, 2.27], [0.38, 3.29, 4.23], [6.33, 10.97, 4.54], [5.79, 8.88, 0.04], [0.65, 9.51, 0.16], [3.6, 7.46, 8.14], [1.2, 6.08, 7.64], [6.56, 8.04, 4.89], [1.77, 2.19, 6.81], [8.28, 3.54, 7.77], [7.61, 1.19, 8.84], [10.34, 6.51, 0.29], [6.09, 10.97, 1.95], [3.55, 9.94, 1.35], [11.1, 9.2, 8.26], [3.88, 4.3, 0.56], [2.16, 8.13, 6.15], [9.78, 10.43, 2.08], [5.14, 5.61, 9.32], [7.19, 1.92, 0.34], [9.78, 9.91, 5.7], [4.47, 11.09, 10.37], [10.68, 7.36, 6.06], [4.61, 0.75, 6.42], [6.74, 10.11, 6.94], [6.11, 4.0, 5.28], [9.07, 7.95, 4.11], [9.46, 5.47, 9.09], [4.69, 8.93, 6.34], [8.83, 0.8, 4.05], [2.57, 2.12, 10.86], [3.51, 3.75, 4.9], [1.04, 10.72, 6.21], [8.57, 8.26, 10.13], [0.21, 0.25, 3.94], [11.0, 4.51, 1.87], [6.62, 3.85, 2.63], [9.01, 0.11, 10.59], [4.03, 7.39, 2.14], [7.66, 5.66, 0.16], [4.38, 9.6, 3.67], [1.47, 6.55, 1.37], [4.6, 5.98, 4.37], [6.21, 7.44, 7.66], [4.33, 1.13, 3.22]], "Si": [[4.63, 4.2, 8.42], [0.45, 3.1, 2.62], [7.52, 7.35, 3.8], [0.28, 1.98, 7.45], [4.32, 9.6, 11.04], [7.08, 2.41, 7.8], [3.45, 8.83, 2.58], [6.12, 0.31, 6.07], [4.68, 4.76, 5.39], [9.45, 8.33, 5.66], [6.36, 8.54, 6.43], [2.71, 3.76, 10.65], [8.64, 1.86, 5.31], [4.91, 6.54, 7.96], [1.04, 10.39, 7.84], [5.26, 10.91, 3.34], [10.79, 0.05, 5.48], [10.03, 0.65, 2.95], [0.47, 5.51, 0.66], [7.19, 4.2, 4.12], [8.27, 1.55, 10.3], [9.5, 3.86, 8.87], [1.16, 6.89, 6.21], [3.32, 8.75, 7.14]]}}, "density": {"method": "The volume that VASP's r²SCAN+rVV10 gave after the learned potential's quench.", "known_error": "It was 4% from the measured density (root mean square) in 45 oxide glasses and dense films.", "g_per_cm3": 4.09}, "thermal_conductivity": {"method": "Calculated by the harmonic theory of Allen and Feldman, in r²SCAN+rVV10 without spin, by our plane-wave PAW DFT code. That relaxed the cell's atoms again at its volume, to 0.003 eV/Å, and found its force constants by perturbation theory, at 500 eV and Γ. They were interpolated to 4×4×4 wavevectors, with the long-ranged forces of the Born charges. A mode's diffusivity sums its couplings to the others by the heat flux, and we gave that sum's delta function a Gaussian's standard deviation of 1.3 meV, which is four spacings of the lower half of the modes. The modes have Bose–Einstein statistics, and the structure is frozen at every temperature. Anharmonicity, the long free paths of sound waves, any electrons' heat and a film's interfaces are left out.", "known_error": "It usually reads low, and it failed its check on films. For about 55 bulk oxide glasses at room temperature, it gave a median 0.8 of the measured value, and 0.65 to 1.1 for eight in ten. About a quarter of those were measured as diffusivities, which we multiplied by our own heat capacities. For 19 oxide and nitride films the median was 0.8 too, but that range was 0.5 to 1.6, and it predicted the changes between one laboratory's films no better than assuming none. In–Zn and In–Ga–Zn oxides read 0.45 to 0.75, and no oxide of Hf or Zr could be checked. Other temperatures are nearly unchecked, and the cold values can be much lower still, as Si₃N₄'s was at 100 K.", "at_300_k_w_per_m_k": 0.75, "along_x_y_and_z_at_300_k_w_per_m_k": [0.76, 0.809, 0.683], "by_temperature_w_per_m_k": {"100 K": 0.374, "150 K": 0.517, "200 K": 0.62, "250 K": 0.695, "300 K": 0.75, "400 K": 0.826, "500 K": 0.872, "600 K": 0.901}}, "dielectric_response": {"method": "Perturbation theory in r²SCAN+rVV10 by our DFT code, on a shifted 2×2×2 mesh, with the ions' part from the harmonic modes at Γ. One soft mode can dominate that part in a cell.", "known_error": "These weren't themselves checked against measurements. In 356 oxide cells both constants were a median 2% above those of a method in VASP, whose static constant erred by about 25% against measured oxides. That one was 1.6 to 1.8 times too high for five of nine films with much La or Zr, and only 0.4 to 0.6 of the four highest measured constants, those of Nb₂O₅, SrTa₂O₆, LaLuO₃ and a bismuth borate.", "electronic_dielectric_constant": 3.29, "static_dielectric_constant": 13.5, "mean_born_charges_e": {"Al": 2.76, "La": 3.99, "N": -2.34, "O": -2.01, "Si": 3.22}}, "run_times": ["r²SCAN+rVV10 relaxation, perturbation theory with a field and Allen–Feldman sums in our DFT code (101 atoms): 474 s on 16 vCPUs (AMD EPYC)."]}